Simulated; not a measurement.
{"formula": "HfTe5", "space_group": "Cm", "property": "Bader charges", "method": {"name": "r²SCAN+rVV10, with Bader's analysis of the density", "program": "our DFT code", "known_error": "In our tests on over 100 crystals, our DFT code's and VASP's mean charges of an element differed by 0.01 e in the median, and by about 0.3 e at most, in perchlorates, where our DFT code's match a calculation with all the electrons."}, "notes": ["Sites are numbered by element in the order of the structure's list, and are given only where an element's atoms differ by 0.05 e or more.", "A Bader charge is not an oxidation state: in a salt it's usually smaller, and in an alloy it also counts how the atoms share the space.", "Our own script averages the atoms' charges, and gives any maximum of the density on a bond between two like atoms of a non-metal or metalloid to those atoms.", "The values leave out spin–orbit coupling.", "The remaining notes are on the crystal's structure and ground state.", "With spin–orbit coupling a gap in r²SCAN+rVV10 is usually too narrow, so it needn't be nearer the real one than the gap without."], "caution": "The crystal's structure or ground state is in some doubt; see the notes after the results.", "structure": {"cell": {"a": 13.874, "b": 3.976, "c": 8.917, "beta": 127.69}, "sites": [["Hf", "2a", 0, 0, 0], ["Te", "2a", 0.0571, 0, 0.7318], ["Te", "2a", 0.3647, 0, 0.6854], ["Te", "2a", 0.5145, 0, 0.259], ["Te", "2a", 0.695, 0, 0.1925], ["Te", "2a", 0.7539, 0, 0.9136]], "relaxed_in": "r²SCAN+rVV10", "starting_structure": "a calculated one from the Alexandria database"}, "values": {"mean_charges_e": {"Hf": 1.74, "Te": -0.35}, "charges_of_unlike_sites_e": {"Te1": 0.03, "Te2": -0.58, "Te3": -0.57, "Te4": -0.37, "Te5": -0.24}, "mean_basin_volumes_Å3": {"Hf": 14.4, "Te": 36.0}}, "ground_state": {"method": "r²SCAN+rVV10", "program": "our DFT code", "energy_above_hull_meV_per_atom": 40, "magnetic_order": "none"}, "notes_on_the_results": {"notes": ["The remaining notes are on the crystal's structure and ground state.", "The crystal lies 40 meV per atom above another structure of this formula, a measured one (COD 1527386) in space group Cmcm.", "In r²SCAN+rVV10, a gap as narrow as this crystal's is often half the real one, or less."]}, "run_times": {"this_property": ["Our DFT code, r²SCAN+rVV10 single point with Bader charges (6 atoms, 225 k-points): 40 s on 4 vCPUs (AMD EPYC)."]}}